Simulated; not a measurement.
{"formula": "GaSb", "space_group": "P6_3mc", "property": "point defect", "of": {"defect": "interstitial Ga"}, "method": {"name": "DD-RSH-CAM supercell at one k-point, with the atoms held where r²SCAN+rVV10 left them after a search in PBEsol, and corrected for its size", "program": "VASP 6.6.1, with our DFT code for the band gap and the permittivities, and pydefect 0.10.1 for the correction"}, "notes": ["Only the nearest neighbours are listed, so longer bonds may be left out.", "A shallow level's depth isn't the hybrid's own, since the model takes its mass and permittivity from the study in r²SCAN.", "The remaining notes are on the crystal's structure and ground state.", "The ground state's two gaps alone don't show whether spin–orbit coupling has inverted the bands.", "With spin–orbit coupling a gap in r²SCAN+rVV10 is usually too narrow, unless the bands are inverted, so it needn't be nearer the real one than the gap without."], "caution": "Some of these results are doubtful; see the notes after them.", "structure": {"cell": {"a": 4.301, "c": 7.094}, "sites": [["Ga", "2b", "1/3", "2/3", 0], ["Sb", "2b", "1/3", "2/3", 0.3737]], "relaxed_in": "r²SCAN+rVV10", "starting_structure": "a calculated one from the Materials Project"}, "values": {"host_band_gap_eV": 0.76, "stable_charges": [1, 0], "further_charges_may_be_stable": true, "transition_levels": [{"charges": "+1/0", "above_valence_band_eV": 0.76, "below_conduction_band_eV": 0.0, "kind": "shallow donor"}]}, "ground_state": {"method": "r²SCAN+rVV10", "program": "our DFT code", "energy_above_hull_meV_per_atom": 12, "magnetic_order": "none"}, "notes_on_the_results": {"notes": ["Charges from +3 to +1 were calculated, in a supercell of 48 atoms whose images lie 11.2 Å apart. There, at one mean-value k-point, away from Γ, VASP relaxed eight defect structures with PBEsol, and then, with r²SCAN+rVV10, the best at each charge that the defect held. A relaxation stops, often at its first step in the second functional, once it is predicted to gain under 4 meV more in the first or 8 meV in the second, and that gain is counted. One that runs out of steps may have up to 50 meV left. The size correction (after Kumagai and Oba) uses a static permittivity of 14.8 to 15.3 by axis. Across a direct gap of only 0.45 eV that permittivity may be too large, and so the correction too small.", "VASP then ran DD-RSH-CAM on one of the defect's structures and on the perfect cell, with the atoms held. Those are the states that were stable in r²SCAN or might become so, and the hybrid hasn't tested any other charge. The valence-band top is the perfect cell's highest level, moved by r²SCAN's step from its k-point to the true top, and the gap of 0.8 eV is DD-RSH-CAM's by our DFT code. These values leave out spin–orbit coupling, which narrows the ground state's gap by 0.23 eV. DD-RSH-CAM's share of exact exchange falls from 100% at short range to 7% at long range, which is the inverse of the crystal's electronic permittivity, and is half way between at 0.4 Å.", "As the Fermi level rises through the gap, the defect's charge goes from +1 to 0. (+1/0) is shallow: no supercell had that charge, and a hydrogen-like model with a calculated band mass of 0.1 free-electron masses binds it by under 0.01 eV. No negative state was found to be stable in the gap.", "Counting from the valence-band top, the study from r²SCAN+rVV10's energies, in HSE06's gap of 0.7 eV, has (+1/0) shallow, under 0.01 eV from the conduction-band bottom by a hydrogen-like model.", "At a charge of +1, it has 3 Ga at 2.82 to 2.86 Å and 6 Sb at 2.93 to 3.20 Å.", "No run was made at a charge of 0, so a deeper state there isn't ruled out. No run was made at a negative charge, since the search stops where PBEsol shows no level of the defect's own for more electrons, so such a state isn't ruled out.", "The remaining notes are on the crystal's structure and ground state.", "The crystal lies 12 meV per atom above another structure of this formula, one from the Materials Project in space group F-43m.", "In r²SCAN+rVV10, a gap as narrow as this crystal's is often half the real one, or less."], "on_the_method": {"known_error": "This sort of defect wasn't checked systematically, but donors' levels deeper than 0.1 eV were 0.4 eV from measured ones on average, and anion vacancies' 0.2 eV."}}, "run_times": {"this_property": ["Our DFT code, r²SCAN DFPT permittivity and Born charges with their ground state (4 atoms, 486 k-points, 1,568-point k-mesh for the density and further k-points of its own for the field's response): 4.0 min on 4 vCPUs (AMD EPYC).", "Our DFT code, RPA@r²SCAN dielectric matrix at one q-point with its ground state (4 atoms, 2×2×2 k-mesh, 1,020 empty bands, 150 eV screening cutoff): 13 s on 16 vCPUs (AMD EPYC).", "Our DFT code, DD-RSH-CAM single point (4 atoms, 196 k-points): 30 s on 16 vCPUs (AMD EPYC).", "Our DFT code, DD-RSH-CAM's screened stand-in single point with band energies (4 atoms, 196 k-points, bands at 3 k-points): 44 s on 16 vCPUs (AMD EPYC).", "Our DFT code, r²SCAN single point, 2 runs (4 atoms): 6 s (108 k-points) and 9 s (486 k-points) on 4 vCPUs.", "Our DFT code, r²SCAN single point with band energies, 2 runs (4 atoms, 245 k-points): 7 s (bands at 15 k-points) and 12 s (bands at 112 k-points) on 4 vCPUs (Intel Xeon).", "Our DFT code, HSE06 single point with band energies (4 atoms, 196 k-points, bands at 2 k-points): 27 s on 16 vCPUs (AMD EPYC).", "Our DFT code, r²SCAN single point with band energies (4 atoms, 196 k-points, bands at 4 k-points): 6 s on 4 vCPUs (AMD EPYC).", "Our DFT code, r²SCAN DFPT Γ-point phonons, permittivity and Born charges with their ground state (4 atoms, 486 k-points, 1,568-point k-mesh for the density and further k-points of its own for the field's response): 68 s on 16 vCPUs (AMD EPYC).", "pydefect, finite-size charge corrections, 10 runs: 2 to 3 s each on 4 vCPUs, summing to 21 s.", "Its runs, timed or not, include those on the perfect crystal, and the semilocal search for the defect's structures."]}}